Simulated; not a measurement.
{"formula": "Ni6PdCu5", "space_group": "Immm", "property": "orbital make-up of the electronic states", "method": {"name": "r²SCAN, with Löwdin's projections of the states", "program": "our DFT code", "known_error": "In our tests on 61 crystals, our DFT code and VASP agreed within 0.05 eV on a centre and 1 point on a share nine times in ten, but another choice of orbitals often changes a share by 10 to 60% of itself, and typically moves a centre by 0.1 eV, or by 0.3 for an early metal's d and 0.7 for a metal's p."}, "notes": ["Our DFT code projects the states on free atoms' orbitals, made orthogonal by Löwdin's method, and our own script averages over energy, so counts and shares are approximate.", "A shell's centre is the mean energy of the middle 80% of its filled states, over all its element's atoms, and its marks are the means around their 10% and 90% points. Its count includes its share of the bonds, so a formally empty shell has one too.", "Energies are from the Fermi level, and states are counted down to −12 eV. A shell may have gaps between its marks, so its centre is a mean and needn't be a level. Weight in a distant band can pull a mark far out, and the centre too.", "Densities of states are of both spins, and are converged to about 5%, except beside narrow peaks and in dips. Those at the Fermi level are averaged over about 0.1 eV, so beside a steep edge they take in its tail.", "The rest of the states lies in shells that aren't named, such as most elements' outer s, or in no orbital, as between the atoms. Most metals' empty p shells aren't projected on, so their neighbours' counts and shares take in part of that weight.", "The remaining notes are on the crystal's structure and ground state.", "r²SCAN can give a metal moments that are too large, or that the real one lacks, and can choose the wrong order."], "structure": {"cell": {"a": 3.528, "b": 7.181, "c": 10.652}, "sites": [["Ni", "4g", 0, 0.2562, 0], ["Ni", "8l", 0, 0.2474, 0.3314], ["Pd", "2b", 0, 0.5, 0.5], ["Cu", "2c", 0.5, 0.5, 0], ["Cu", "4i", 0, 0, 0.1713], ["Cu", "4j", 0.5, 0, 0.3335]], "relaxed_in": "r²SCAN", "starting_structure": "a calculated one from the Alexandria database"}, "values": {"filled_shells": {"Ni 3d": {"electrons_per_atom": 8.9, "centre_eV": -1.64, "lower_mark_eV": -3.8, "upper_mark_eV": -0.4}, "Pd 4d": {"electrons_per_atom": 9.3, "centre_eV": -3.69, "lower_mark_eV": -5.3, "upper_mark_eV": -1.1}, "Cu 3d": {"electrons_per_atom": 9.7, "centre_eV": -2.99, "lower_mark_eV": -4.4, "upper_mark_eV": -1.3}}, "states_at_the_fermi_level_per_eV_per_atom": 0.98, "mean_states_per_eV_per_atom_in_ranges_from_the_fermi_level": {"−1.5 to 0 eV": 2.03, "−0.3 to 0 eV": 1.22, "0 to 0.3 eV": 0.76, "0 to 1.5 eV": 0.44}, "shares_at_the_fermi_level_percent": {"Ni 3d": 72, "Cu 3d": 11, "Pd 4d": 5, "the rest": 13}, "states_at_the_fermi_level_per_eV_per_atom_of_its_element": {"Ni 3d": 1.4, "Pd 4d": 0.59, "Cu 3d": 0.25}}, "ground_state": {"method": "r²SCAN", "program": "our DFT code", "energy_above_hull_meV_per_atom": 104, "magnetic_order": "ferromagnetic"}, "notes_on_the_results": {"notes": ["Within 1.5 eV of the Fermi level the density of states, per eV and atom and averaged over about 0.1 eV, is highest (2.87) at −0.85 eV. Within 1.5 eV of the Fermi level it is lowest (0.27) at +1.20 eV."]}, "run_times": {"this_property": ["Our DFT code, r²SCAN single point with density of states (12 atoms, 11×11×11 k-mesh, 21×21×21 k-mesh for the density of states, spin-polarised): 5.3 min on 16 vCPUs (Intel Xeon)."]}}